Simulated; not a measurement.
{"formula": "YIrSi3", "space_group": "I4mm", "property": "Bader charges", "method": {"name": "r²SCAN, with Bader's analysis of the density", "program": "our DFT code", "known_error": "In our tests on over 100 crystals, our DFT code's and VASP's mean charges of an element differed by 0.01 e in the median, and by about 0.3 e at most, in perchlorates, where our DFT code's match a calculation with all the electrons."}, "notes": ["Sites are numbered by element in the order of the structure's list, and are given only where an element's atoms differ by 0.05 e or more.", "A Bader charge is not an oxidation state: in a salt it's usually smaller, and in an alloy it also counts how the atoms share the space.", "Our own script averages the atoms' charges, and gives any maximum of the density on a bond between two like atoms of a non-metal or metalloid to those atoms.", "Electrons between the atoms, as in an electride, count as an atom's unless the density has a maximum there.", "The values leave out spin–orbit coupling."], "values": {"mean_charges_e": {"Y": 1.78, "Ir": -2.73, "Si": 0.32}, "charges_of_unlike_sites_e": {"Si1": -0.21, "Si2": 0.58}, "mean_basin_volumes_Å3": {"Y": 14.9, "Ir": 26.8, "Si": 14.5}}, "structure": {"cell": {"a": 4.174, "c": 9.784}, "sites": [["Y", "2a", 0, 0, 0], ["Ir", "2a", 0, 0, 0.3452], ["Si", "2a", 0, 0, 0.5827], ["Si", "4b", 0, 0.5, 0.233]], "relaxed_in": "r²SCAN", "starting_structure": "a calculated one from the Materials Project"}, "ground_state": {"method": "r²SCAN", "program": "our DFT code", "energy_above_hull_meV_per_atom": 5, "magnetic_order": "none"}, "run_times": {"this_property": ["Our DFT code, r²SCAN single point with Bader charges (5 atoms, 1,125 k-points): 14 s on 4 vCPUs (Intel Xeon)."]}}